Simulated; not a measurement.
{"formula": "Ba3Au2Al2", "space_group": "Immm", "property": "electric field gradients and quadrupole couplings", "method": {"name": "r²SCAN", "program": "dft", "known_error": "These runs use's own PAW data, which differ from the ground state's."}, "notes": ["The gradients are for atoms at rest. Vzz is the tensor's principal value of largest size. A coupling is the size of eQVzz/h, for the isotope's tabulated quadrupole moment Q (Stone, IAEA, INDC(NDS)-0833, 2021). A site's number counts its element's sites in the structure's order.", "Spin–orbit coupling is left out, which can move the gradients at and beside Au. In our tests it moved some heavy elements' by next to nothing, and Bi's in Bi₂Se₃ by over half."], "caution": "Some of these results are doubtful; see the notes after them.", "structure": {"cell": {"a": 4.67, "b": 5.218, "c": 18.667}, "sites": [["Ba", "2a", 0, 0, 0], ["Ba", "4j", 0.5, 0, 0.1893], ["Au", "4j", 0.5, 0, 0.3696], ["Al", "4i", 0, 0, 0.4293]], "relaxed_in": "r²SCAN", "starting_structure": "a calculated one from the Alexandria database"}, "values": {"sites": {"Ba1": {"Vzz_1e21_V_per_m2": -9.09, "asymmetry": 0.65, "isotope": "137Ba", "quadrupole_coupling_size_MHz": 51.9, "highest_NQR_line_MHz": 27.7}, "Ba2": {"Vzz_1e21_V_per_m2": -6.67, "asymmetry": 0.65, "isotope": "137Ba", "quadrupole_coupling_size_MHz": 38.1, "highest_NQR_line_MHz": 20.3}, "Au": {"Vzz_1e21_V_per_m2": -32.5, "asymmetry": 0.38, "Vzz_axis": "along a", "isotope": "197Au", "quadrupole_coupling_size_MHz": 429, "highest_NQR_line_MHz": 220}, "Al": {"Vzz_1e21_V_per_m2": 0.71, "asymmetry": 0.36, "isotope": "27Al", "quadrupole_coupling_size_MHz": 2.53, "highest_NQR_line_MHz": 0.74}}}, "ground_state": {"method": "r²SCAN", "program": "dft", "energy_above_hull_meV_per_atom": 80, "magnetic_order": "none"}, "notes_on_the_results": {"notes": ["By Löwdin's projections in the DFT code, Au's d orbitals hold 9.65 electrons, and dxy + dx²−y² − (dxz + dyz)/2 − dz² is +0.06, with z along the axis of Vzz. These counts move charge from anions to cations, so they compare only between sites with like neighbours, and to about 0.03 electron. A positive imbalance makes Vzz more positive, but uneven p orbitals, which aren't counted, often outweigh it.", "The gradient at Au is less sure than the known error says. Those of linear gold(I) were 11 to 38% too small, and those of square-planar gold(III) up to 1.9 mm/s off, most of all where the measured one is near zero.", "At Ba1, Ba2 and Al, a coarser mesh of k-points may change the gradient by up to a quarter, or by 0.04 × 10²¹ V/m² where it is small."]}, "run_times": {"this_property": ["r²SCAN single point with electric field gradients (7 atoms, 1,944 k-points): 2.1 min on 4 vCPUs (Intel Xeon).", "r²SCAN single point with electric field gradients on a coarser k-mesh as a check (7 atoms, 972 k-points): 34 s on 4 vCPUs (Intel Xeon).", "r²SCAN single point (7 atoms, 392 k-points): 28 s on 4 vCPUs (AMD EPYC).", "Together these used 12 vCPU-minutes."]}}